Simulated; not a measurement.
{"formula": "LiEu2Pd4Si3", "space_group": "P-4m2", "property": "Mössbauer parameters", "of": {"nucleus": "151Eu"}, "method": {"name": "r²SCAN", "program": "dft", "known_error": "In our tests its isomer shifts missed 26 measured ones by 1.3 mm/s on average, of a range of 14."}, "notes": ["The parameters are for atoms at rest. Velocities are for the γ ray of 21.54 keV. The coupling is eQVzz, for the ground level's tabulated quadrupole moment Q of +903 mb (Stone, IAEA, INDC(NDS)-0833, 2021).", "The isomer shift is against EuF₃, from the density at the nucleus by a straight line that is fitted to the measured shifts of 26 sites. It spreads the shifts of Eu(II) about half as widely again as they are measured. For Eu(III) it has held only in oxides and a fluoride. Beside Cl and Br, r²SCAN left that ion partly divalent, and its shift 4 mm/s too low. We haven't compared this nucleus's calculated couplings with measured ones.", "Spin–orbit coupling is left out, which can move the gradients at and beside Eu. In our tests it moved some heavy elements' by next to nothing, and Bi's in Bi₂Se₃ by over half.", "The gradients are those of the magnetic state, whose order, uneven filling of the orbitals or slight distortion can give a site a gradient or an asymmetry that the structure's symmetry forbids.", "In a metal, Eu that is really trivalent or of intermediate valence can come out too nearly divalent, with a shift that is several mm/s too low.", "The remaining notes are on the crystal's structure and ground state.", "r²SCAN puts Eu's filled 4f levels too high, which narrows the gap of a compound of divalent Eu or closes it, and its volume can be 5% too small. It also binds trivalent Eu too weakly, by about 0.6 eV for each Eu atom beyond its usual error, in our test against measurement.", "r²SCAN can choose the wrong magnetic order in a metal."], "structure": {"cell": {"a": 4.238, "c": 10.002}, "sites": [["Li", "1a", 0, 0, 0], ["Eu", "2g", 0, 0.5, 0.2473], ["Pd", "1c", 0.5, 0.5, 0.5], ["Pd", "1d", 0, 0, 0.5], ["Pd", "2g", 0, 0.5, 0.8697], ["Si", "1b", 0.5, 0.5, 0], ["Si", "2g", 0, 0.5, 0.6266]], "relaxed_in": "r²SCAN", "starting_structure": "a guess, made by putting other elements into another crystal's structure, and relaxing or resizing it with learned potentials"}, "values": {"sites": {"Eu": {"isomer_shift_mm_per_s": -7.8, "quadrupole_coupling_mm_per_s": -6.02, "Vzz_1e21_V_per_m2": -4.79, "asymmetry": 0.01, "Vzz_axis": "at right angles to c"}}}, "ground_state": {"method": "r²SCAN", "program": "dft", "energy_above_hull_meV_per_atom": 0, "magnetic_order": "antiferromagnetic"}, "notes_on_the_results": {"notes": ["No hyperfine field is given, since in our tests at Eu and Gd its contact part was 3 to 8 times the whole measured field."]}, "run_times": {"this_property": ["r²SCAN single point with electric field gradients, 2 runs (20 atoms, spin-polarised): 2.9 min (294 k-points) and 3.2 min (512 k-points) on 16 vCPUs (Intel Xeon)."]}}